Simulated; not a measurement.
{"formula": "Ta3W", "space_group": "Fm-3m", "property": "vacancy", "of": {"defect": "Ta vacancy", "site": ["Ta", "4a", 0, 0, 0], "charge": 0}, "method": {"name": "r²SCAN supercell, relaxed in a fixed cell", "program": "dft", "known_error": "In 25 pure metals the vacancy's energy was 0.3 eV from the measured one on average and up to 1.1 eV off; no alloy or metallic compound was checked, and of magnetic compounds only two oxides, whose O vacancies were 0.3 and 0.9 eV too high."}, "notes": ["It is in a supercell of 64 atoms that repeats every 11.3 Å.", "In the compound the chemical potential of Ta is at most its element's, and wherever it is lower, the vacancy costs less by as much.", "An element's sites are numbered in the order in which the structure lists them.", "The values leave out spin–orbit coupling."], "caution": "The crystal's structure or ground state is in some doubt; see the notes after the results.", "structure": {"cell": {"a": 6.526}, "sites": [["Ta", "4a", 0, 0, 0], ["Ta", "8c", 0.25, 0.25, 0.25], ["W", "4b", 0.5, 0.5, 0.5]], "relaxed_in": "r²SCAN", "starting_structure": "an ordered model of a disordered alloy, made by putting other elements into a structure from the Materials Project or the Crystallography Open Database and relaxing it with the learned potential PET-OMat"}, "values": {"formation_energy_with_its_atom_put_in_its_element_eV": 2.81, "the_same_with_no_atom_moved_eV": 3.33, "element_as": "bcc Ta (space group Im-3m)", "change_of_net_moment_muB": 0.0}, "ground_state": {"method": "r²SCAN", "program": "dft", "energy_above_hull_meV_per_atom": 24, "magnetic_order": "none"}, "notes_on_the_results": {"notes": ["Of the sites that DFT relaxed, the cheapest is Ta1.", "Relaxing moves the nearest atoms: 8 Ta by 0.11 Å inwards on average; 6 W by 0.04 Å outwards on average.", "The final run's finer k-points lowered the vacancy's energy by 0.12 eV, which is included. A learned potential (PET-OMat) gave DFT its first guesses, and found no other low minimum by pushing the atoms around this vacancy. Also relaxed: Ta2, 0.89 eV higher (its largest move is Ta's 0.36 Å). That comparison is only on the relaxation's coarser k-points.", "The remaining notes are on the crystal's structure and ground state.", "The crystal lies 24 meV per atom above another structure of this formula, one from Alexandria in space group Immm."]}, "run_times": {"this_property": ["The learned potential PET-OMat, relaxations of a supercell with a vacancy (63 atoms, 2 defect positions): 22 s on 16 vCPUs (AMD EPYC).", "r²SCAN relaxation in a fixed cell, 4 runs (3×3×3 k-mesh): from 19 s (64 atoms, 4 steps) to 63 s (63 atoms, 8 steps) on 16 vCPUs (AMD EPYC), summing to 2.6 min.", "r²SCAN single point, 9 runs (63 atoms): from 17 s (3×3×3 k-mesh) to 61 s (3×3×3 k-mesh, spin-polarised) on 16 vCPUs (AMD EPYC), summing to 6.4 min.", "r²SCAN single point, 2 runs (4 atoms): 4 s (2,000 k-points) and 4 s (432 k-points) on 4 vCPUs (AMD EPYC).", "Together these used 2.5 vCPU-hours.", "Its runs, timed or not, include those on the perfect crystal, but not any shared ones behind its element's energy."]}}